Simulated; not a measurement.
{"formula": "KTlGa2I4", "space_group": "P2/m", "property": "spin–orbit splittings at the band edges", "method": {"name": "r²SCAN with spin–orbit coupling", "program": "dft", "known_error": "In our tests on 11 semiconductors with no atom heavier than tellurium, r²SCAN's split-off energies were typically 5% under the measured ones (in Carrier and Wei, arXiv:cond-mat/0403409), while its gaps are usually too narrow, and its spin splittings have had only one test against measurement (Sakano et al., arXiv:1205.3005)."}, "notes": ["The bands, and so the gap, were made self-consistent with spin–orbit coupling, with no atom moved.", "The crystal has an inversion, which with time reversal keeps every level twofold, so no band's spins are split.", "Coordinates of k are in the reciprocal axes of the conventional cell.", "The remaining notes are on the crystal's structure and ground state.", "Without spin–orbit coupling, the gap in r²SCAN+rVV10 of a halide of Tl or Pb is typically about 10% too narrow.", "With spin–orbit coupling a gap in r²SCAN+rVV10 is usually too narrow, so it needn't be nearer the real one than the gap without."], "values": {"r²SCAN_gap_without_the_coupling_eV": 2.11, "r²SCAN_gap_with_the_coupling_eV": 1.85, "valence_top_at": "zone-boundary point k = (0.5, 0.5, −0.5)", "conduction_bottom_at": "zone-boundary point k = (0.5, 0.5, −0.5)", "valence_spin_splitting_meV": 0, "valence_spin_splitting_coefficient_α_eV_Å": 0, "conduction_spin_splitting_meV": 0, "conduction_spin_splitting_coefficient_α_eV_Å": 0}, "structure": {"cell": {"a": 8.247, "b": 4.755, "c": 8.322, "beta": 109.23}, "sites": [["K", "1a", 0, 0, 0], ["Tl", "1e", 0.5, 0.5, 0], ["Ga", "1f", 0, 0.5, 0.5], ["Ga", "1g", 0.5, 0, 0.5], ["I", "2m", 0.2423, 0, 0.7312], ["I", "2n", 0.2547, 0.5, 0.2681]], "relaxed_in": "r²SCAN+rVV10", "starting_structure": "a calculated one from the Alexandria database"}, "ground_state": {"method": "r²SCAN+rVV10", "program": "dft", "energy_above_hull_meV_per_atom": 108, "magnetic_order": "none"}, "notes_on_the_results": {"notes": ["Without the coupling, the conduction edge at the zone-boundary point k = (0.5, 0.5, −0.5) has three levels within 962 meV. With it, the second pair of levels there lies 535 meV higher than the first, and the third 1.16 eV higher. The closest fit to one threefold level has a split-off energy of 548 meV. That doesn't count as a value, since levels so far apart may be unrelated, and fit by chance.", "Without the coupling, the valence edge isn't a threefold level that lies clear of the other bands, so it gets no split-off energy."]}, "run_times": {"this_property": ["r²SCAN single point, 2 runs (8 atoms): 8 s (32 k-points) and 8 s (120 k-points) on 4 vCPUs.", "r²SCAN single point with band energies (8 atoms, 32 k-points, bands at 88 k-points): 13 s on 16 vCPUs (Intel Xeon).", "r²SCAN single point with band energies (8 atoms, 32 k-points, bands at 27 k-points): 7 s on 4 vCPUs (AMD EPYC).", "r²SCAN+SOC single point with band energies (8 atoms, 32 k-points, with a search for the band edges over many further k-points): 23 s on 16 vCPUs (Intel Xeon).", "Together these used 11 vCPU-minutes."]}}